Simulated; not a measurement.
{"material": "monolayer GaTe on Os(10-10)", "family": "contacts to monolayer semiconductors", "design": {"channel": "GaTe", "contact": "Os", "face": "(10-10)"}, "method": "r²SCAN+rVV10 with PAW at 420 eV and 0.1 eV of Gaussian smearing relaxes one sheet on a slab at least 6.5 Å thick, from a structure that the learned potential PET-MAD has chosen and relaxed. A metal's values are the mean of two thicknesses. The free sheet's band edges are HSE06's, with spin–orbit shifts from r²SCAN in VASP.", "check_against_measurements": {"summary": "Against published spectra of 18 monolayers on clean conductors (such as those of Bruix et al.), hole barriers were 0.20 eV off (root mean square, and 0.64 at worst), and the change from one channel to another 0.13 eV off, while three monolayer transistors' electron barriers (Xing et al. and Liu et al.) were 0.16 to 0.63 eV under the calculated ones. The change from one contact to another is much less sure: in those spectra it was 0.23 eV off, no better than predicting no change (0.20), and in devices, mostly of thicker flakes that were calculated as one sheet, it was 0.34 eV off against 0.42, a gain that rests on one laboratory's series, with only 5 of 14 large calculated changes measured at half their size or more. One more measured contact gave no result, as its relaxation didn't settle. A later comparison, with one spectrum each of MoSSe, WSSe, PtTe₂, phosphorene, arsenene and PbI₂ (such as that of Sakano et al.), was worse: their hole barriers were 0.38 eV off (0.73 for phosphorene), and a change of channel 0.41 eV, against 0.73 for predicting none. Beyond those, only the dichalcogenides of Mo and W, PtSe₂, InSe and GaSe were compared. The other properties, the metallic compounds and most of the other contacts weren't.", "properties": {"electron barrier": {"bar": "missed, with an error of 0.23 eV in a change of contact in spectra, against 0.20 for predicting no change, though it met the bar in devices and, over all the spectra, for a change of channel", "least_change_taken_as_resolved": "0.45 eV"}, "hole barrier": {"bar": "missed, with an error of 0.23 eV in a change of contact in spectra, against 0.20 for predicting no change, though it met the bar in devices and, over all the spectra, for a change of channel", "least_change_taken_as_resolved": "0.45 eV"}}, "failed": {"a barrier's change between two contacts, against spectra": "an error in a change of 0.23 eV, against a bar of 0.40 and 0.20 for predicting no change, though it beat that against devices"}}, "no_result": "The atoms were still rearranging after 28 steps of relaxation.", "run_times": ["starting structure from the learned potential PET-MAD, 2 runs (124 to 146 atoms): 133 to 152 s each on 16 vCPUs (AMD EPYC).", "r²SCAN+rVV10 relaxation in our DFT code, 4 runs (124 to 146 atoms): 5,502 to 6,255 s each on 60 vCPUs (AMD EPYC, Intel Xeon).", "r²SCAN+rVV10 single point in our DFT code (124 atoms): 169 s on 60 vCPUs (AMD EPYC).", "r²SCAN+rVV10 single points on the whole and its two parts in our DFT code (124 atoms): 332 s on 60 vCPUs (AMD EPYC)."]}